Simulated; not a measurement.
{"formula": "ZnInON", "space_group": "Pmc2_1", "property": "electronic permittivity and Born charges", "method": {"name": "HSE06 perturbation theory, with the ions held, on the structure from r²SCAN", "program": "dft", "known_error": "In our tests of HSE06 on 19 crystals without moments, the electronic permittivity was typically 2% from the measured one, and at worst 35% too low."}, "notes": ["The indices and the reflectance, at normal incidence, hold well below the gap and above the vibrations, and the polarisability is by Clausius and Mossotti's relation. A single permittivity is a mean over directions, and the single index and the reflectance follow from the mean electronic permittivity. The principal indices are listed lowest first, and the birefringence is their spread.", "Tensors have x along a and y in the plane of a and b, and a Born tensor is that of the atom at its site's listed position, with a row for each direction of the field.", "The structure's stability wasn't tested in HSE06.", "The remaining notes are on the crystal's structure and ground state.", "The gap of an oxide of Zn, Cd, In or tetravalent Sn in r²SCAN is often half the real one."], "caution": "Some of these results are doubtful; see the notes after them.", "values": {"electronic_permittivity": 5.51, "refractive_index": 2.35, "principal_refractive_indices": [2.318, 2.326, 2.395], "birefringence": 0.077, "reflectance_below_the_gap": 0.162, "electronic_polarisability_Å3_per_formula_unit": 7.84, "electronic_permittivity_tensor": [[5.37, 0, 0], [0, 5.41, 0], [0, 0, 5.74]], "born_charges_e": [{"site": "Zn", "mean": 2.13, "tensor": [[2.16, 0, 0], [0, 2.28, -0.04], [0, 0.23, 1.95]]}, {"site": "In", "mean": 2.89, "tensor": [[2.85, 0, 0], [0, 2.61, -0.06], [0, 0.22, 3.21]]}, {"site": "O", "mean": -2.6, "tensor": [[-2.58, 0, 0], [0, -2.66, -0.01], [0, 0.04, -2.56]]}, {"site": "N", "mean": -2.42, "tensor": [[-2.43, 0, 0], [0, -2.22, -0.05], [0, 0.03, -2.61]]}]}, "structure": {"cell": {"a": 3.453, "b": 5.809, "c": 5.452}, "sites": [["Zn", "2a", 0, 0.1772, 0], ["In", "2b", 0.5, 0.332, 0.4863], ["O", "2a", 0, 0.1568, 0.619], ["N", "2b", 0.5, 0.3168, 0.0973]], "relaxed_in": "r²SCAN", "starting_structure": "a calculated one from the Open Quantum Materials Database"}, "ground_state": {"method": "r²SCAN", "program": "dft", "energy_above_hull_meV_per_atom": 51, "magnetic_order": "none"}, "notes_on_the_results": {"notes": ["Where the gap without exact exchange is narrow or closed, as it is here, HSE06's electronic permittivity can be far off."]}, "run_times": {"this_property": ["HSE06 single point (8 atoms, 72 k-points): 13 s on 16 vCPUs (AMD EPYC).", "HSE06 DFPT permittivity and Born charges with their ground state (8 atoms, 72 k-points, 768-point non-uniform k-mesh for the field's response in a reduced basis, 24-point k-mesh for the exact exchange in that response): 10 min on 32 vCPUs (AMD EPYC).", "Together these used 5.5 vCPU-hours."]}}